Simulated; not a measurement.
{"formula": "Sr3SnO", "space_group": "Pm-3m", "property": "point defect", "of": {"defect": "F on O's site"}, "method": {"name": "r²SCAN+rVV10 supercell at one k-point, searched from several starting structures in PBEsol, relaxed in VASP, given its energies by single points in our DFT code, corrected for its size, and set against HSE06's band edges", "program": "VASP 6.6.1 for the supercells' structures, with our DFT code for their energies, our DFT code for the band edges and the permittivity, and pydefect 0.10.1 for the correction", "known_error": "Twenty donors' levels were 0.15 eV from measured ones on average, but the seven deeper than 0.1 eV were 0.4 off and the worst 1.4; formation energies were 0.5 eV off for Schottky and Frenkel pairs, nearly all in halides, and a like calculation of neutral oxygen vacancies was 0.8 eV off; those tests had no host whose gap r²SCAN closes. All those tests but the oxygen vacancies' had VASP's energies for the supercells, and not our DFT code's. The cells weren't relaxed again in our DFT code, which would usually change the energies only slightly."}, "notes": ["F₂ and O₂ are taken as no richer than at 1000 K and 1 bar, and all else is at 0 K.", "The values leave out spin–orbit coupling."], "caution": "Some of these results are doubtful; see the notes after them.", "structure": {"cell": {"a": 5.121}, "sites": [["Sr", "3c", 0, 0.5, 0.5], ["Sn", "1a", 0, 0, 0], ["O", "1b", 0.5, 0.5, 0.5]], "relaxed_in": "r²SCAN+rVV10", "starting_structure": "a calculated one from the Materials Project"}, "values": {"host_band_gap_eV": 0.16, "stable_charges": [1, 0], "further_charges_may_be_stable": true, "transition_levels": [{"charges": "+1/0", "above_valence_band_eV": 0.16, "below_conduction_band_eV": 0.0, "kind": "shallow donor"}], "formation_energy_with_fermi_level_at_valence_band_top_eV": {"+1": 0.2, "0": 0.36}, "formation_energy_with_fermi_level_in_mid_gap_eV": 0.28, "growth_for_these_energies": {"favours_the_defect": "most", "chemical_potentials_from_elements_at_0_K_eV": {"F": -6.42, "O": -6.41}, "in_equilibrium_with": ["elemental Sr", "solid Sr₂Sn from the Materials Project", "solid SrF₂ from the Materials Project"]}}, "ground_state": {"method": "r²SCAN+rVV10", "program": "our DFT code", "energy_above_hull_meV_per_atom": 0, "magnetic_order": "none"}, "notes_on_the_results": {"notes": ["Charges from +1 to −1 were calculated, in a supercell of 50 atoms whose images lie 11.5 Å apart. There, at one mean-value k-point, away from Γ, VASP relaxed seven defect structures with PBEsol, and then, with r²SCAN+rVV10, the best at each charge that the defect held. A relaxation stops, often at its first step in the second functional, once it is predicted to gain under 4 meV more in the first or 8 meV in the second, and that gain is counted. One that runs out of steps may have up to 50 meV left. The size correction (after Kumagai and Oba) uses a static permittivity of 47, from our DFT code's perturbation theory with r²SCAN. That functional gives this crystal next to no gap, so the permittivity is a rough one, from a coarse k-mesh that avoids the points of high symmetry.", "Aligned by the mean electrostatic potential, HSE06's valence-band top lies 0.12 eV below r²SCAN+rVV10's, and its conduction-band bottom 0.04 eV above r²SCAN+rVV10's, whose gap is 0.00 eV with the supercell's settings. Since its bands meet or nearly do, r²SCAN+rVV10's edges needn't be the same states as HSE06's, so whatever rests on them is rough. Unless it is said below, a deep level stays put while those edges move, so its depth changes by that edge's shift.", "The formation energies and levels are from single points in our DFT code with r²SCAN+rVV10, at the same k-point, on the structures that VASP relaxed: the perfect cell's and the defect's at a charge of +1. The elements' energies are our DFT code's too, as the chemical potentials are. The structures, the spins, the orbitals that decide which states count and the band masses are VASP's. So are r²SCAN's own gap and band edges above.", "The level (+1/0) is shallow: no deeper state of its electron was found by a search that began in PBEsol, and a hydrogen-like model with a calculated band mass of 0.13 free-electron masses binds it by under 0.01 eV.", "At a charge of +1, it has 6 Sr at 2.65 Å, where O had 6 Sr at 2.56 Å.", "At a charge of −1 the extra electrons spread widely from each of the search's usual starting structures that settled in PBEsol, whose conduction band lies too low. So three distorted starting structures were relaxed again at a k-point where that band lies 0.44 eV higher. None gave a settled structure with those electrons localised in the gap. A DX centre isn't ruled out.", "With so narrow a gap in r²SCAN the bands are far from parabolic, so the band mass is rough, and so is a shallow level's depth. Only the nearest neighbours are listed, so longer bonds may be left out.", "The remaining notes are on the crystal's structure and ground state.", "The ground state's bands, in r²SCAN+rVV10, touch or overlap only slightly, and that functional can close a real gap."]}, "run_times": {"this_property": ["Our DFT code, r²SCAN single point, 2 runs (5 atoms): 6 s (5×5×5 k-mesh) and 9 s (686 k-points) on 4 vCPUs (AMD EPYC).", "Our DFT code, r²SCAN single point with band energies, 4 runs (5 atoms): from 5 s (128 k-points, bands at 4 k-points) to 22 s (500 k-points, bands at 204 k-points) on 4 vCPUs (AMD EPYC), summing to 47 s.", "Our DFT code, HSE06 single point (5 atoms, 108 k-points): 8 s on 16 vCPUs (AMD EPYC).", "Our DFT code, HSE06 single point with band energies, 3 runs (5 atoms, 108 k-points, bands at 2 k-points): 16 to 23 s each on 16 vCPUs (AMD EPYC), summing to 59 s.", "Our DFT code, r²SCAN DFPT permittivity and Born charges with their ground state (5 atoms, 54 k-points): 31 s on 4 vCPUs (AMD EPYC).", "Our DFT code, r²SCAN DFPT Γ-point phonons with their ground state (5 atoms, 54 k-points): 1.8 min on 4 vCPUs (AMD EPYC).", "pydefect, finite-size charge corrections, 6 runs: 2 to 3 s each on 4 vCPUs, summing to 13 s.", "Our DFT code, r²SCAN+rVV10 single point, 2 runs (50 atoms, 1 k-point): 11 s and 30 s (charged cell) on 4 vCPUs (Intel Xeon).", "Our DFT code, r²SCAN+rVV10 single point with band energies (5 atoms, 128 k-points, bands at 4 k-points): 6 s on 4 vCPUs (Intel Xeon).", "Its runs, timed or not, include those on the perfect crystal, and any on an element, but not those behind its hull of competing phases."]}}